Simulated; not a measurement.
{"formula": "BaSrCoF6", "space_group": "P-31c", "property": "magnetic ordering temperature, exchange couplings and magnons", "method": {"name": "r²SCAN+U (U = 2.3 eV on Co) fit to collinear orders' energies, with a classical Monte Carlo", "program": "The DFT code and UppASD 6.0.2", "known_error": "On oxides and fluorides with a U it was mostly too low, and came within a quarter of the measured ordering temperature for 7 of 9 in our first test but only 1 of 11 in a second, where it gave 0.1 to 2 times the measured one, and it was far too high for a ferromagnetic iodide."}, "notes": ["These values belong to the calculated collinear order, which may well not be the real one, and another order would have others.", "The couplings are from the energies of collinear orders, with the relaxed crystal held. 10 runs were made, in cells of up to 36 atoms. The k-meshes have 16 to 48 points.", "The model leaves out anisotropy, which can hold a collinear order against a small gain.", "The Curie–Weiss temperature is much rougher than an ordering temperature, and can have the wrong sign where couplings compete.", "A coupling's neighbours are the number of such pairs that an atom of its first site has, on average.", "With the same couplings, quantum spins S would have mean-field and Curie–Weiss temperatures (S + 1)/S times as large as these classical ones.", "With a U the couplings and magnons may still be too strong. Classical spins order too low, which can hide that in the temperature.", "The remaining notes are on the crystal's structure and ground state.", "In our tests on five chlorides and bromides, the gap in r²SCAN with a U was up to 1.5 eV too narrow. We have tested no fluoride, whose gap may be several eV too narrow.", "r²SCAN+U can choose the wrong magnetic order, or give one to a crystal that really has none."], "caution": "Some of these results are doubtful; see the notes after them.", "values": {"curie_temperature_K": null, "mean_field_temperature_K": null, "curie_weiss_temperature_K": -0.16, "model_keeps_the_order": false, "magnon_bandwidth_meV": null, "mean_spins_with_what_they_induce_μB": {"Co": 3.0}, "chief_couplings": [{"pair": "Co–Co", "distance_Å": 5.93, "neighbours": 6, "J_meV": 0.0}, {"pair": "Co–Co", "distance_Å": 6.33, "neighbours": 6, "J_meV": 0.0}, {"pair": "Co–Co", "distance_Å": 8.67, "neighbours": 6, "J_meV": -0.01}]}, "structure": {"cell": {"a": 5.927, "c": 10.656}, "sites": [["Ba", "2b", 0, 0, 0], ["Sr", "2c", "1/3", "2/3", 0.25], ["Co", "2d", "2/3", "1/3", 0.25], ["F", "12i", 0.0438, 0.3782, 0.6429]], "relaxed_in": "r²SCAN+U (U = 2.3 eV on Co)", "starting_structure": "a calculated one from the Alexandria database"}, "ground_state": {"method": "r²SCAN+U", "program": "dft", "energy_above_hull_meV_per_atom": 108, "magnetic_order": "ferromagnetic", "kind_of_order_is_decided_in_this_method": false}, "notes_on_the_results": {"notes": ["They are fitted to E = −Σ J e·e over pairs of unit vectors, so a positive J favours parallel spins. There are 3 couplings, out to 8.7 Å, which take in those of longer bonds. The fit misses the energies by 0.00 meV per spin, where those energies span 0.07 meV per spin. One of the orders lies 0.05 meV per spin below the calculated order.", "All of one atom's couplings add up to: Co −0.04 meV.", "Cooled in UppASD, the model ends in another collinear order, 0.05 meV per spin below this order. In that state the Co–Co pairs at 6.33 Å that are parallel in this order have a mean cosine of −1.00, and the Co–Co pairs at 8.67 Å that are parallel in this order have a mean cosine of −1.00.", "In a classical Monte Carlo (UppASD) the cooled state orders at 0.18 K, against 0.25 K in mean field. Since that state isn't the collinear order that was calculated, neither of its temperatures is given as a value. The order's stiffness depends on distant couplings, which stand in for all longer ones, so the Monte Carlo's figure is rough.", "The remaining notes are on the crystal's structure and ground state.", "The magnetic order is undecided, since the lowest states are too close to rank with confidence."]}, "run_times": {"this_property": ["r²SCAN+U single point, 2 runs (18 atoms, 48 k-points, spin-polarised): 12 to 24 s each on 4 vCPUs (AMD EPYC).", "r²SCAN+U single point, 8 runs (36 atoms, spin-polarised): from 12 s to 29 s (both of those: 16 k-points) on 16 vCPUs (AMD EPYC), summing to 2.5 min.", "UppASD, classical Heisenberg Monte Carlo temperature scan with the model's ground state (2 spins and 18 couplings per cell, supercells of some thousands of spins): 46 s on 16 vCPUs (AMD EPYC).", "Together these used 54 vCPU-minutes."]}}